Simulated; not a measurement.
{"formula": "Sc3HfNi2", "space_group": "Pmc2_1", "property": "electric field gradients and quadrupole couplings", "method": {"name": "r²SCAN", "program": "our DFT code", "known_error": "In our tests on 74 crystals, 83 quadrupole couplings of various elements lay typically 10% from the measured ones, and within 25% four times in five, though small ones can be far off."}, "notes": ["The gradients are for atoms at rest. Vzz is the tensor's principal value of largest size. A coupling is the size of eQVzz/h, for the isotope's tabulated quadrupole moment Q (Stone, IAEA, INDC(NDS)-0833, 2021). A site's number counts its element's sites in the structure's order.", "Spin–orbit coupling is left out, which can move the gradients at and beside Hf. In our tests it moved some heavy elements' by next to nothing, and Bi's in Bi₂Se₃ by over half."], "caution": "Some of these results are doubtful; see the notes after them.", "values": {"sites": {"Sc1": {"Vzz_1e21_V_per_m2": 0.37, "asymmetry": 0.31, "Vzz_axis": "at 24° to its shortest bond (to Ni)", "isotope": "45Sc", "quadrupole_coupling_size_MHz": 1.95, "highest_NQR_line_MHz": 0.414}, "Sc2": {"Vzz_1e21_V_per_m2": 1.63, "asymmetry": 0.03, "Vzz_axis": "along c (towards a neighbouring Ni)", "isotope": "45Sc", "quadrupole_coupling_size_MHz": 8.7, "highest_NQR_line_MHz": 1.86}, "Sc3": {"Vzz_1e21_V_per_m2": -1.91, "asymmetry": 0.2, "Vzz_axis": "towards a neighbouring Ni", "isotope": "45Sc", "quadrupole_coupling_size_MHz": 10.1, "highest_NQR_line_MHz": 2.17}, "Hf": {"Vzz_1e21_V_per_m2": -7.42, "asymmetry": 0.77, "isotope": "177Hf", "quadrupole_coupling_size_MHz": 604, "highest_NQR_line_MHz": 121}, "Ni1": {"Vzz_1e21_V_per_m2": 2.8, "asymmetry": 0.87, "isotope": "61Ni", "quadrupole_coupling_size_MHz": 11.0, "highest_NQR_line_MHz": 6.14}, "Ni2": {"Vzz_1e21_V_per_m2": 4.35, "asymmetry": 0.09, "isotope": "61Ni", "quadrupole_coupling_size_MHz": 17.0, "highest_NQR_line_MHz": 8.53}}}, "structure": {"cell": {"a": 4.464, "b": 7.939, "c": 6.226}, "sites": [["Sc", "2a", 0, 0.0823, 0], ["Sc", "2a", 0, 0.3309, 0.371], ["Sc", "2b", 0.5, 0.1631, 0.66], ["Hf", "2b", 0.5, 0.4247, 0.0283], ["Ni", "2a", 0, 0.351, 0.7852], ["Ni", "2b", 0.5, 0.1631, 0.2501]], "relaxed_in": "r²SCAN", "starting_structure": "a calculated one from the Alexandria database"}, "ground_state": {"method": "r²SCAN", "program": "our DFT code", "energy_above_hull_meV_per_atom": 27, "magnetic_order": "none"}, "notes_on_the_results": {"notes": ["The gradient at Ni1 and Ni2 is less sure than the known error says. In our repeats of gradients over 0.3 × 10²¹ V/m² that passed our other checks, our DFT code's and VASP's sizes differed by over a quarter at 17 of 48 sites of Ni and 12 of 44 of Ir, against 4% of all others.", "At Hf, Ni1 and Ni2, a coarser mesh of k-points may change the gradient by up to a quarter, or by 0.04 × 10²¹ V/m² where it is small.", "Where the asymmetry is near 1, Vzz's sign and axis say little.", "The remaining notes are on the crystal's structure and ground state.", "Another structure of this formula, one built by analogy with a form of Mg₃TiNi₂, in space group Fd-3m, lies 19 meV per atom below the crystal."]}, "run_times": {"this_property": ["Our DFT code, r²SCAN single point with electric field gradients, 2 runs (12 atoms): 26 s (420 k-points) and 59 s (840 k-points) on 16 vCPUs (Intel Xeon)."]}}